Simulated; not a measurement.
{"formula": "Ni5Rh2Pd2", "space_group": "P-1", "property": "magnetic ground state among collinear orders", "method": {"name": "r²SCAN", "program": "dft", "known_error": "On metals of V to Ni other than oxides and halides in our tests, it told rightly whether a magnet has a net moment or is an antiferromagnet in 82 of 96, made strong magnets' net moments 14% too large on average, and gave moments to 13 of 22 that have no magnetic order. Its competing phases and elements may have used any of our builds. Put on one zero, their energies agreed within 0.13 meV per atom in nine of ten, but about one magnetic run in fifty ended in another state."}, "notes": ["The moments are spins alone, and a site's is that within a sphere whose radius is about 0.4 of its atom's shortest bond.", "A label such as Ni1 counts that element's sites, in the structure's order.", "Moments that are too large can reverse the polarisation's sign, as they do in iron.", "In our tests r²SCAN made most magnetic metals' net moments too large, a few by over half. A weak moment can be several times too large, and even a large one may not be real."], "caution": "Some of these results are doubtful; see the notes after them.", "structure": {"cell": {"a": 4.484, "b": 4.502, "c": 5.854, "alpha": 75.14, "beta": 82.39, "gamma": 80.2}, "sites": [["Ni", "1a", 0, 0, 0], ["Ni", "2i", 0.1112, 0.557, 0.7867], ["Ni", "2i", 0.3364, 0.6624, 0.3304], ["Rh", "2i", 0.4374, 0.2272, 0.1043], ["Pd", "2i", 0.2146, 0.1256, 0.5613]], "relaxed_in": "r²SCAN", "starting_structure": "a calculated one from the Alexandria database"}, "values": {"magnetic_order": "ferromagnetic", "kind_of_order_is_decided_in_this_method": true, "net_moment_μB_per_formula_unit": 6.79, "magnetisation_T": 0.71, "site_moments_μB": {"Ni1": 0.95, "Ni2": 0.99, "Ni3": 0.94, "Rh": 0.89, "Pd": 0.34}, "spin_polarisation_at_fermi_level_percent": -66, "list_of_orders": [{"order": "parallel spins", "energy_meV_per_magnetic_atom": 0}, {"order": "spins opposed in none of the Ni2–Ni2 pairs at 2.52 Å, none of the Rh–Rh pairs at 2.57 Å, none of the Ni2–Ni3 pairs at 2.58 Å, all of the Ni3–Ni3 pairs at 2.60 Å and none of the Ni1–Ni3 pairs at 2.61 Å", "energy_meV_per_magnetic_atom": 48}, {"order": "spins opposed in all of the Ni2–Ni2 pairs at 2.52 Å, all of the Rh–Rh pairs at 2.57 Å, none of the Ni2–Ni3 pairs at 2.58 Å, none of the Ni3–Ni3 pairs at 2.60 Å and none of the Ni1–Ni3 pairs at 2.61 Å (0.2 μB on Rh)", "energy_meV_per_magnetic_atom": 62}]}, "ground_state": {"method": "r²SCAN", "program": "dft", "energy_above_hull_meV_per_atom": 43}, "notes_on_the_results": {"notes": ["By their coarse meshes of k-points, the list's energies can be several meV off.", "The polarisation is averaged over about 0.1 eV, and is negative since it favours the minority spin.", "This is the lowest state found from 38 collinear starts. The list's distances and energies, per Ni or Rh atom, are from rougher runs with fewer k-points, on the structure relaxed from parallel spins. With the two compared states relaxed and with the full k-points, the best other state lies 46 meV per Ni or Rh atom higher. The list leaves out further states, from +70 up.", "The ground state leaves out spin–orbit coupling, which is strong on Rh, and can change or remove the moments, and with them the order and any gap."]}}